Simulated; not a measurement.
{"formula": "B8O", "space_group": "Cm", "property": "orbital make-up of the electronic states", "method": {"name": "r²SCAN, with Löwdin's projections of the states", "program": "our DFT code", "known_error": "In our tests on 61 crystals, our DFT code and VASP agreed within 0.05 eV on a centre and 1 point on a share nine times in ten, but another choice of orbitals often changes a share by 10 to 60% of itself, and typically moves a centre by 0.1 eV, or by 0.3 for an early metal's d and 0.7 for a metal's p."}, "notes": ["Our DFT code projects the states on free atoms' orbitals, made orthogonal by Löwdin's method, and our own script averages over energy, so counts and shares are approximate.", "A shell's centre is the mean energy of the middle 80% of its filled states, over all its element's atoms, and its marks are the means around their 10% and 90% points. Its count includes its share of the bonds, so a formally empty shell has one too.", "Energies are from the valence-band top, and states are counted down to −12 eV. A shell may have gaps between its marks, so its centre is a mean and needn't be a level. Weight in a distant band can pull a mark far out, and the centre too.", "The shares of the highest filled and the lowest empty state are means over any states that are degenerate with them. Those within 0.3 eV can differ, since a flatter band nearby can outweigh that state.", "The rest of the states lies in shells that aren't named, such as most elements' outer s, or in no orbital, as between the atoms.", "The remaining notes are on the crystal's structure and ground state.", "The gap in r²SCAN is typically 20 to 30% too narrow, by our tests."], "caution": "Some of these results are doubtful; see the notes after them.", "structure": {"cell": {"a": 8.77, "b": 5.301, "c": 9.117, "beta": 110.2}, "sites": [["B", "2a", 0, 0, 0], ["B", "2a", 0.0739, 0, 0.655], ["B", "2a", 0.2031, 0, 0.9864], ["B", "2a", 0.3724, 0, 0.1438], ["B", "2a", 0.4973, 0, 0.4758], ["B", "2a", 0.5792, 0, 0.1527], ["B", "2a", 0.7053, 0, 0.4829], ["B", "2a", 0.8664, 0, 0.6534], ["B", "4b", 0.0023, 0.2204, 0.2065], ["B", "4b", 0.0751, 0.2609, 0.9216], ["B", "4b", 0.0768, 0.2349, 0.4134], ["B", "4b", 0.2022, 0.1659, 0.8186], ["B", "4b", 0.2068, 0.3305, 0.3138], ["B", "4b", 0.3672, 0.3344, 0.8245], ["B", "4b", 0.3714, 0.1698, 0.3094], ["B", "4b", 0.4949, 0.2373, 0.7179], ["O", "2a", 0.1029, 0, 0.5047], ["O", "2a", 0.4654, 0, 0.6264], ["O", "2a", 0.6107, 0, 0.0067]], "relaxed_in": "r²SCAN", "starting_structure": "a calculated one from the Materials Project"}, "values": {"filled_shells": {"B 2p": {"electrons_per_atom": 2.1, "centre_eV": -4.5, "lower_mark_eV": -9.9, "upper_mark_eV": -1.2}, "O 2p": {"electrons_per_atom": 4.6, "centre_eV": -7.26, "lower_mark_eV": -10.4, "upper_mark_eV": -2.7}}, "shares_within_0.3_eV_of_the_valence_band_top_percent": {"B 2p": 81, "O 2p": 16, "the rest": 3}, "shares_within_0.3_eV_of_the_conduction_band_bottom_percent": {"B 2p": 67, "O 2p": 1, "the rest": 33}, "shares_of_the_highest_filled_state_percent": {"B 2p": 79, "O 2p": 19, "the rest": 2}, "shares_of_the_lowest_empty_state_percent": {"B 2p": 62, "O 2p": 1, "the rest": 38}}, "ground_state": {"method": "r²SCAN", "program": "our DFT code", "energy_above_hull_meV_per_atom": 20, "magnetic_order": "none"}, "notes_on_the_results": {"notes": ["What a shell has below the lowest energy that is counted, as in the 2s bands of N, O and F, is left out, so its count can be short. That limit may run through a band here, so the marks and centres of O 2p may depend on it."]}, "run_times": {"this_property": ["Our DFT code, r²SCAN single point with density of states (27 atoms, 6×6×6 k-mesh, 13×13×13 k-mesh for the density of states): 1.7 min on 16 vCPUs (AMD EPYC)."]}}